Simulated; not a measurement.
{"formula": "P4S3", "space_group": "Pnma", "property": "relaxed structure and ground state", "method": {"name": "vdW-DF-cx", "program": "VASP 6.6.1", "in_general": "The crystal is relaxed with density functional theory in VASP, a plane-wave PAW code, using vdW-DF-cx, a nonlocal van der Waals functional, with spin. DFT starts from a learned potential's guess (PET-MAD or PET-OMat) where that lies near the starting structure, and from the starting structure too where the guess goes far. A few collinear magnetic orders are tried wherever a moment survives, and the relaxation keeps the starting symmetry unless such an order lowers it. All this is at 0 K, for perfectly ordered crystals, without zero-point energy, spin–orbit coupling or a Hubbard U. VASP gives the energies, forces and stresses, and our own optimiser moves the atoms and the cell, with the stress corrected for the finite cutoff."}, "values": {"volume_Å3_per_atom": 23.47, "density_g_per_cm3": 2.22, "formation_energy_eV_per_atom": -0.125, "band_gap_eV": 2.26, "least_direct_gap_eV": 2.27, "magnetic_order": "none"}, "structure": {"cell": {"a": 10.289, "b": 9.432, "c": 13.54}, "sites": [["P", "4c", 0.0176, 0.25, 0.0041], ["P", "4c", 0.0823, 0.25, 0.2447], ["P", "4c", 0.2169, 0.25, 0.6831], ["P", "4c", 0.4641, 0.25, 0.9705], ["P", "8d", 0.0485, 0.1307, 0.7509], ["P", "8d", 0.2388, 0.13, 0.1621], ["S", "4c", 0.1703, 0.25, 0.531], ["S", "4c", 0.4255, 0.25, 0.3551], ["S", "8d", 0.0685, 0.578, 0.3714], ["S", "8d", 0.1496, 0.0791, 0.0268]], "relaxed_in": "vdW-DF-cx", "starting_structure": "a calculated one from the Materials Project", "before_relaxation": {"space_group": "Pnma", "cell": {"a": 10.702, "b": 9.864, "c": 14.258}, "sites": [["P", "4c", 0.0228, 0.25, 0.0097], ["P", "4c", 0.0797, 0.25, 0.2358], ["P", "4c", 0.208, 0.25, 0.6789], ["P", "4c", 0.4683, 0.25, 0.965], ["P", "8d", 0.048, 0.137, 0.7428], ["P", "8d", 0.2301, 0.1366, 0.16], ["S", "4c", 0.1651, 0.25, 0.5357], ["S", "4c", 0.4315, 0.25, 0.3595], ["S", "8d", 0.0634, 0.5868, 0.3724], ["S", "8d", 0.1475, 0.0875, 0.0318]]}}, "notes_on_the_results": {"notes": ["Relaxed P₄S₃: space group Pnma, 56 atoms in the primitive cell, 23.47 Å³ per atom, 2.22 g/cm³", "Neighbours: P1 and P4 have 3 S at 2.12 to 2.13 Å. P2, P3, P5 and P6 have 1 S at 2.10 to 2.11 Å and 2 P at 2.25 to 2.26 Å. S1, S2, S3 and S4 have 2 P at 2.10 to 2.13 Å (103 to 104° apart).", "The strongest bonds, judged by their lengths, form separate P₄S₃ groups, and the shortest contact between those is P–S at 3.43 Å.", "DFT ends in this structure both from the starting structure and from a learned potential's guess.", "Formation energy: −0.125 eV per atom, from black P (space group Cmce; measured enthalpies usually start from red P or else from white P, which lies higher) and orthorhombic S₈ (space group Fddd).", "Magnetism: no moments survive from a start with parallel spins.", "Band gap (vdW-DF-cx): 2.26 eV, indirect, from the zone-boundary point k = (0, 0.5, 0) to a point near k = (0, 0.31, 0). At their nearest, the two edges' k-points lie 0.12 Å⁻¹ apart. The least direct gap is 2.27 eV, at a point near k = (0, 0.39, 0). Here k is in the reciprocal axes of the conventional cell."]}, "run_times": {"this_calculation": ["The learned potential PET-MAD, first guess at the structure, which DFT may not use (56 atoms): 13 s on 4 vCPUs (Intel Xeon).", "VASP, vdW-DF-cx single point, 2 runs (56 atoms, 4 k-points, spin-polarised, light settings): 3.4 to 4.8 min each on 32 vCPUs.", "The learned potential PET-OMat, finite-difference Hessian to precondition DFT's relaxation, 4 runs (56 atoms): 12 to 16 s each on 4 vCPUs (Intel Xeon), summing to 52 s.", "VASP, vdW-DF-cx relaxation, 4 runs (56 atoms): from 13 min (4 k-points, 5 steps) to 36 min (4 k-points, 14 steps) on 32 vCPUs, summing to 83 min.", "VASP, vdW-DF-cx single point with band energies (56 atoms, 8 k-points, bands at 87 k-points): 24 min on 32 vCPUs (AMD EPYC).", "Together these used 61 vCPU-hours."]}}